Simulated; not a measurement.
{"formula": "CdS", "space_group": "F-43m", "property": "relaxed structure and ground state", "method": {"name": "PBE", "program": "dft", "in_general": "The crystal is relaxed with density functional theory in a plane-wave PAW code, using PBE, a GGA functional, with spin. DFT starts from a learned potential's guess (PET-MAD or PET-OMat) where that lies near the starting structure, and from the starting structure too where the guess goes far. A few collinear magnetic orders are tried wherever a moment survives, and the relaxation keeps the starting symmetry unless such an order lowers it. All this is at 0 K, for perfectly ordered crystals, without zero-point energy, spin–orbit coupling, a Hubbard U or long-range dispersion forces."}, "structure": {"cell": {"a": 5.927}, "sites": [["Cd", "4a", 0, 0, 0], ["S", "4c", 0.25, 0.25, 0.25]], "relaxed_in": "PBE", "starting_structure": "a measured one from the Crystallography Open Database", "before_relaxation": {"space_group": "F-43m", "cell": {"a": 5.81}, "sites": [["Cd", "4a", 0, 0, 0], ["S", "4c", 0.25, 0.25, 0.25]]}}, "values": {"volume_Å3_per_atom": 26.02, "density_g_per_cm3": 4.61, "formation_energy_eV_per_atom": -0.658, "band_gap_eV": 1.04, "least_direct_gap_eV": 1.04, "magnetic_order": "none"}, "measured": ["Measured at an unlisted temperature: a = 5.810 Å (Angewandte Chemie (German Edition) 46, 538, 1933; COD 1011251). Cells that old were often given in kX units, and so may be 0.2% too short. The relaxed volume is 6.2% larger."], "notes_on_the_results": {"notes": ["Relaxed CdS: space group F-43m, 2 atoms in the primitive cell, 26.02 Å³ per atom, 4.61 g/cm³", "Neighbours: Cd has 4 S at 2.57 Å [CdS₄ tetrahedron]. S has 4 Cd at 2.57 Å.", "Formation energy: −0.658 eV per atom, from hcp Cd (space group P6_3/mmc) and orthorhombic S₈ (space group Fddd).", "Magnetism: no moments survive from a start with parallel spins.", "Band gap (PBE): 1.04 eV, direct, at Γ."]}, "run_times": {"this_calculation": ["PBE single point, 2 runs (2 atoms): 2 s (9×9×9 k-mesh) and 4 s (6×6×6 k-mesh, spin-polarised) on 4 vCPUs (Intel Xeon).", "PBE relaxation (2 atoms, 6×6×6 k-mesh, 4 steps): 4 s on 4 vCPUs (Intel Xeon).", "PBE single point with band energies, 2 runs (2 atoms, 6×6×6 k-mesh): 2 s (bands at 45 k-points) and 2 s (bands at 2 k-points) on 4 vCPUs (Intel Xeon).", "Together these used 56 vCPU-seconds."]}}